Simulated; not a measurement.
{"formula": "GdScBr6", "space_group": "C2", "property": "refractive index and optical absorption", "method": {"name": "r²SCAN+rVV10 by independent particles, moved to HSE06's gap, without excitons, local fields, phonons or spin–orbit coupling", "program": "dft", "known_error": "We have no test on magnets, and in our tests on 54 other crystals with direct gaps over 1.2 eV, it missed the refractive index measured below the gap by 3% on average."}, "notes": ["In a magnet one shift for all transitions is crude, and those within an ion's own shell, which colour many such crystals, are missing. Local fields would lower the index and the absorption most for light polarised perpendicular to its layers. In our tests on four layered semiconductors, that index less the one within the layers was 0.2 to 0.6 too high, so a large birefringence may be half the real one, and a small one many times too small or of the wrong sign. r²SCAN+rVV10 misplaces the f levels of Gd, so the transitions from or to them are unreliable.", "The onsets rest on HSE06's gap, which is too narrow in such halides, and leave out excitons, which lower a real edge and so take back part of that error. In our tests on five, that gap lay from 1.5 eV under the measured edge of absorption to 0.3 above it.", "Coordinates of k are in the reciprocal axes of the conventional cell.", "The remaining notes are on the crystal's structure and ground state.", "The gap of a halide in r²SCAN+rVV10 is typically 25 to 35% too narrow, by our tests.", "r²SCAN+rVV10 can choose the wrong magnetic order, or give one to a crystal that really has none."], "caution": "The crystal's structure or ground state is in some doubt; see the notes after the results.", "structure": {"cell": {"a": 6.92, "b": 11.975, "c": 6.713, "beta": 110.04}, "sites": [["Gd", "2a", 0, 0, 0], ["Sc", "2a", 0, 0.6674, 0], ["Br", "4c", 0.2306, 0.8246, 0.2501], ["Br", "4c", 0.232, 0.6649, 0.7576], ["Br", "4c", 0.2418, 0.5128, 0.2461]], "relaxed_in": "r²SCAN+rVV10", "starting_structure": "a guess, made by putting other elements into another crystal's structure, and relaxing or resizing it with learned potentials"}, "values": {"refractive_index_at_long_wavelengths": 1.92, "electronic_permittivity": 3.7, "refractive_index_at_589_nm": 1.98, "refractive_index_at_589_nm_by_polarisation": {"nearly perpendicular to the ab plane": 1.95, "at 3° from a": 2.0, "along b": 2.0}, "birefringence_at_long_wavelengths": 0.038, "birefringence_at_589_nm": 0.045, "abbe_number": 22, "onset_of_direct_absorption_at_1_per_μm_eV": 4.36, "onset_above_band_gap_eV": 0.16, "onset_of_direct_absorption_at_10_per_μm_eV": 4.55, "direct_absorption_at_589_nm_per_μm": 0, "efficiency_of_an_ideal_solar_cell_0.5_μm_thick_by_direct_absorption_percent": 0.0}, "ground_state": {"method": "r²SCAN+rVV10", "program": "dft", "energy_above_hull_meV_per_atom": 19, "magnetic_order": "ferromagnetic", "kind_of_order_is_decided_in_this_method": false}, "notes_on_the_results": {"notes": ["Every transition is moved up by 0.89 eV, which makes the least direct gap 4.25 eV, as in HSE06. The band gap in HSE06 is 4.20 eV, and without phonons nothing is absorbed between the two.", "The transition across r²SCAN+rVV10's least direct gap, at the zone-boundary point k = (0, 1, 0), is weak: its Kane energy 2|p|²/m is 0.08 eV, as a mean over polarisations. That is summed over the 2 transitions within about 0.03 eV of the lowest. The first transition at that point whose mean Kane energy is 1 eV or more lies 0.82 eV higher.", "Some polarisation reaches 1 per μm at 4.32 eV, and at 4.41 eV all of them do, a spread of 0.09 eV. The first polarisation lies at 32° from c and the last along b, 90° apart.", "Up to 11 eV, the mean ε₂, smoothed by 0.1 eV, has peaks of 4.2 at 5.1 eV, 3.6 at 6.9 eV, 4.1 at 7.9 eV and 3.6 at 10.4 eV.", "The remaining notes are on the crystal's structure and ground state.", "The magnetic order is undecided, since the lowest states are too close to rank with confidence.", "The gap depends on the order: in r²SCAN+rVV10 and on the same k-points, another state, with opposed spins and no net moment, has a gap that is 0.07 eV wider."]}, "run_times": {"this_property": ["HSE06 single point with band energies (8 atoms, 3×3×3 k-mesh, bands at 5 k-points, spin-polarised): 23 s on 16 vCPUs (AMD EPYC).", "r²SCAN+rVV10 single point with independent-particle optics (8 atoms, 192 k-points, 102 bands, k·p interpolation between the k-points, spin-polarised): 98 s on 16 vCPUs (Intel Xeon).", "r²SCAN+rVV10 single point with independent-particle optics (8 atoms, 192 k-points, 1 k-point for the optics, 36 empty bands, spin-polarised): 76 s on 16 vCPUs (Intel Xeon).", "Together these used 53 vCPU-minutes."]}}